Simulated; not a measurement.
{"formula": "BeP2", "space_group": "C2/c", "property": "relaxed structure and formation energy", "method": {"name": "r²SCAN", "program": "dft", "known_error": "On compounds other than oxides and halides in our tests, it missed measured formation enthalpies by 0.06 eV per atom and volumes by 1.6% on average. Its competing phases and elements may have used one too. Put on one zero, their energies agreed within 0.13 meV per atom in nine of ten, but about one magnetic run in fifty ended in another state."}, "notes": ["A learned potential took the relaxation's first steps, and DFT finished it. No distortion of lower symmetry was looked for, except any that an order of spins or orbitals brings, so the crystal may be unstable against one.", "The hull is built from a list of measured and predicted phases of these elements, in the same method. Most of those were relaxed by a learned potential and then loosely by DFT, which in a few left the potential's cell as it was.", "A label such as Be1 counts that element's sites, in the structure's order.", "The formation energy is relative to hcp Be and black P (measured enthalpies usually start from red P or else from white P, which lies higher)."], "values": {"formation_energy_eV_per_atom": -0.401, "energy_above_hull_meV_per_atom": 0, "cohesive_energy_eV_per_atom": 3.92, "band_gap_eV": 1.06, "gap_is_direct": false, "least_direct_gap_eV": 1.16, "density_g_per_cm3": 2.49, "volume_Å3_per_atom": 15.79, "magnetic_order": "none", "dimensions_of_bonding": 3, "is_polar": false, "nearest_neighbours_Å": {"Be–P": 2.12}, "neighbours": {"Be1 and Be2": "4 P at 2.12 to 2.19 Å [BeP₄ tetrahedron, angles 106 to 114°]", "P1, P2, P3, P4 and P5": "2 Be at 2.12 to 2.19 Å and 2 P at 2.20 to 2.21 Å"}, "shortest_distances_of_other_pairs_Å": {"Be–Be": 3.51}, "lowest_mixture_of_other_formulas": [{"formula": "Be3P2", "space_group": "P4_2/nmc", "share_of_atoms": 0.556, "formation_energy_eV_per_atom": -0.331, "structure_is_by_analogy": true}, {"formula": "P", "share_of_atoms": 0.444}], "energy_above_that_mixture_meV_per_atom": -217}, "measured": ["Measured on BeP2 (phase not stated): density 2.49 g/cm³."], "structure": {"cell": {"a": 10.041, "b": 10.04, "c": 7.923, "beta": 108.42}, "sites": [["Be", "8f", 0.0835, 0.1864, 0.0765], ["Be", "8f", 0.1703, 0.4394, 0.4269], ["P", "4e", 0, 0.067, 0.25], ["P", "4e", 0, 0.5578, 0.25], ["P", "8f", 0.0807, 0.312, 0.5796], ["P", "8f", 0.1659, 0.064, 0.9158], ["P", "8f", 0.2462, 0.3122, 0.2531]], "relaxed_in": "r²SCAN", "before_relaxation": {"source": "a calculated one from the Materials Project", "space_group": "C2/c", "cell": {"a": 10.035, "b": 10.034, "c": 7.918, "beta": 108.45}, "sites": [["Be", "8f", 0.0831, 0.1856, 0.0754], ["Be", "8f", 0.1703, 0.4392, 0.4259], ["P", "4e", 0, 0.0666, 0.25], ["P", "4e", 0, 0.5583, 0.25], ["P", "8f", 0.081, 0.3119, 0.5802], ["P", "8f", 0.1661, 0.0637, 0.9152], ["P", "8f", 0.2463, 0.3119, 0.2525]]}}, "notes_on_the_results": {"notes": ["Through its 4 P, each Be shares corners with 4 Be (Be–P–Be 111 to 114°).", "Another structure of this formula, one built by analogy with a form of ZnP₂, in space group P2_1/c, lies 4 meV per atom above the crystal, which counts as a tie, and its volume is about 3% larger.", "The relaxed crystal is itself among the listed phases, one from the Materials Project, and the Materials Project or the COD lists a sample in its space group.", "No moments survive from a start with parallel spins.", "The band gap is indirect, from Γ to a point near k = (0.33, 0, 0.42). The least direct gap lies at a point near k = (0.04, 0.1, −0.01). Here k is in the reciprocal axes of the conventional cell.", "At its size, the gap in r²SCAN is typically 20 to 40% too narrow, by our tests, and can be under half the real one."]}, "run_times": {"relaxation_and_ground_state": ["r²SCAN single point, 2 runs (24 atoms): 5 s (96 k-points) and 10 s (32 k-points, spin-polarised) on 16 vCPUs (AMD EPYC).", "r²SCAN relaxation (24 atoms, 32 k-points, 5 steps): 4 s on 16 vCPUs (AMD EPYC).", "r²SCAN single point with band energies, 3 runs (24 atoms, 32 k-points): from 4 s (bands at 24 k-points) to 5 s (bands at 48 k-points) on 16 vCPUs (AMD EPYC), summing to 13 s.", "r²SCAN single point with band energies, 3 runs (24 atoms, 32 k-points, bands at 9 k-points): 12 to 24 s each on 4 vCPUs (Intel Xeon), summing to 59 s.", "Together these used 12 vCPU-minutes."]}}